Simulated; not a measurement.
{"formula": "Pd4Au5Bi", "space_group": "C2/m", "property": "plasma frequency and Fermi velocity", "method": {"name": "r²SCAN", "program": "The DFT code and BoltzTraP2 26.3.1", "known_error": "In our tests on 28 metals, its plasma frequencies missed the measured ones by 13% in the median and were mostly too high, most of all in the magnets Fe and FeSn, at 1.7 and 2.6 times the measured."}, "notes": ["BoltzTraP2 interpolated the bands from 2248 irreducible k-points. The sums over the Fermi surface are at 300 K, without spin–orbit coupling. The plasma frequency is Drude's, unscreened. All electrons are taken to have one mean free path λ, which isn't calculated. Correlations that make electrons heavier are left out."], "structure": {"cell": {"a": 13.904, "b": 4.275, "c": 6.95, "beta": 117.8}, "sites": [["Pd", "4i", 0.1781, 0, 0.9225], ["Pd", "4i", 0.4762, 0, 0.2429], ["Au", "2a", 0, 0, 0], ["Au", "4i", 0.3086, 0, 0.3754], ["Au", "4i", 0.3381, 0, 0.7987], ["Bi", "2c", 0, 0, 0.5]], "relaxed_in": "r²SCAN", "starting_structure": "a calculated one from the Alexandria database"}, "values": {"plasma_frequency_eV": 4.29, "rms_fermi_velocity_1e5_m_per_s": 6.65, "resistivity_times_mean_free_path_1e-16_ohm_m2": 18.7, "lowest_plasma_frequency_eV": 3.98, "highest_plasma_frequency_eV": 4.75, "resistivity_times_mean_free_path_along_best_axis_1e-16_ohm_m2": 15.2, "resistivity_times_mean_free_path_along_worst_axis_1e-16_ohm_m2": 21.2}, "ground_state": {"method": "r²SCAN", "program": "dft", "energy_above_hull_meV_per_atom": 95, "magnetic_order": "none"}, "notes_on_the_results": {"notes": ["The plasma frequency is 4.75 eV at 8° from c, 4.09 along b and 3.98 at 8° from the normal to the bc plane, with a root mean square of 4.29. On their own k-mesh, these sums have 0.29 states per eV and atom at the Fermi level.", "The resistivity times λ is 15.2 × 10⁻¹⁶ Ω m² at 4° from c and 21.2 across that direction, with a harmonic mean of 18.7."]}, "run_times": {"this_property": ["r²SCAN single point with band energies, 9 runs (10 atoms, 240 k-points): from 16 s (bands at 137 k-points) to 58 s (bands at 749 k-points) on 16 vCPUs (Intel Xeon), summing to 5.0 min.", "BoltzTraP2, band interpolation and Boltzmann transport, 4 runs (10 atoms, 5 bands): from 6 s (828 irreducible k-points) to 18 s (2,248 irreducible k-points) on 4 vCPUs (AMD EPYC), summing to 42 s.", "Together these used 82 vCPU-minutes."]}}